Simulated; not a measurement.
{"formula": "Ta3TeI4Br3", "space_group": "P3m1", "property": "refractive index and optical absorption", "method": {"name": "r²SCAN+rVV10 by independent particles, moved to HSE06's gap, without excitons, local fields, phonons or spin–orbit coupling", "program": "dft", "known_error": "In our tests on 54 crystals with direct gaps over 1.2 eV, it missed the refractive index measured below the gap by 3% on average, while Abbe numbers were about a quarter too high, and absorption near the edge was often only half the measured."}, "notes": ["Local fields would lower the index and the absorption most for light polarised perpendicular to its layers. In our tests on four layered semiconductors, that index less the one within the layers was 0.2 to 0.6 too high, so a large birefringence may be half the real one, and a small one many times too small or of the wrong sign. If p, d or f levels of Te and I form a band edge, spin–orbit coupling mixes them, which can brighten a weak or forbidden transition, though not one that parity forbids.", "The onsets share the error of HSE06's gap. We have no test on such crystals, and in our tests on other compounds of early transition metals HSE06 was usually wider than the measured gap, mostly an edge of absorption, by 0.4 to 1.0 eV."], "caution": "Some of these results are doubtful; see the notes after them.", "values": {"refractive_index_at_long_wavelengths": 2.75, "electronic_permittivity": 7.54, "refractive_index_at_589_nm": 2.91, "refractive_index_at_589_nm_by_polarisation": {"across c": 2.82, "along c": 3.08}, "birefringence_at_long_wavelengths": 0.323, "birefringence_at_589_nm": 0.262, "abbe_number": null, "onset_of_direct_absorption_at_1_per_μm_eV": 1.45, "onset_above_band_gap_eV": 0.0, "onset_of_direct_absorption_at_10_per_μm_eV": 1.82, "direct_absorption_at_589_nm_per_μm": 0.89, "efficiency_of_an_ideal_solar_cell_0.5_μm_thick_by_direct_absorption_percent": 31.3}, "structure": {"cell": {"a": 7.482, "c": 6.822}, "sites": [["Ta", "3d", 0.1301, 0.8699, 0], ["Te", "1a", 0, 0, 0.3099], ["I", "1b", "1/3", "2/3", 0.7748], ["I", "3d", 0.502, 0.498, 0.2242], ["Br", "3d", 0.8356, 0.1644, 0.7551]], "relaxed_in": "r²SCAN+rVV10", "starting_structure": "a calculated one, made by putting other elements into a structure from the Materials Project or the Crystallography Open Database and relaxing it with the learned potential PET-OMat"}, "ground_state": {"method": "r²SCAN+rVV10", "program": "dft", "energy_above_hull_meV_per_atom": 0, "magnetic_order": "none"}, "notes_on_the_results": {"notes": ["Every transition is moved up by 0.54 eV, which makes the least direct gap 1.45 eV, as in HSE06. That is also its band gap, to within 0.02 eV.", "The transition across r²SCAN+rVV10's least direct gap, at M, is weak: its Kane energy 2|p|²/m is 0.07 eV, as a mean over polarisations (0.10 across c and 0.01 along c). The first transition at that point whose mean Kane energy is 1 eV or more lies 2.12 eV higher.", "The polarisations' onsets lie close together: their spread, from where one reaches 1 per μm to where all do, is 0.01 eV.", "Up to 8 eV, the mean ε₂, smoothed by 0.1 eV, has 5 peaks, of which the lowest in energy and the most prominent are 2.6 at 1.8 eV, 3.5 at 2.6 eV, 8.9 at 3.8 eV and 8.1 at 6.0 eV.", "Light of 589 nm lies above the direct gap, so the index there is the real part of a complex one, which we haven't tested and which can change fast with the wavelength. The mean index rises by 0.4171 from 656 to 486 nm, for an Abbe number of 4.6, which doesn't count, since the crystal absorbs at or near those wavelengths.", "Sunlight (AM1.5G) offers 31.2 mA/cm² above the band gap of 1.44 eV, of which a film 500 nm thick on a mirror, with no reflection at its front, absorbs 29.8. With only the radiative loss of a perfect absorber with that gap, a film's efficiency would be 31.3%.", "Spin–orbit coupling, which is left out, narrows the band gap by 0.08 eV, but hardly changes the least direct one.", "The remaining notes are on the crystal's structure and ground state.", "At its size, the gap in r²SCAN+rVV10 is typically 20 to 40% too narrow, by our tests, and can be under half the real one."]}, "run_times": {"this_property": ["HSE06 single point with band energies (11 atoms, 4×4×4 k-mesh, bands at 4 k-points): 77 s on 16 vCPUs (Intel Xeon).", "r²SCAN+rVV10 single point with independent-particle optics (11 atoms, 5×5×5 k-mesh, 146 bands, k·p interpolation between the k-points): 2.0 min on 4 vCPUs (Intel Xeon).", "r²SCAN+rVV10 single point with independent-particle optics (11 atoms, 5×5×5 k-mesh, 1 k-point for the optics, 33 empty bands): 64 s on 4 vCPUs (Intel Xeon).", "Together these used 33 vCPU-minutes."]}}